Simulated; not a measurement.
{"formula": "PrFeSi", "space_group": "P4/nmm", "property": "optical response and colour of a metal", "method": {"name": "r²SCAN", "program": "our DFT code", "known_error": "In our tests on 21 metals, its reflectance near 633 nm missed the measured one by 4 percentage points in the median, but by 19 to 28 in copper, TiN and AuAl₂, and in an earlier test by 38 in VN."}, "notes": ["The spectrum is that of independent particles, without local fields or spin–orbit coupling. The free electrons' damping isn't calculated, but taken as 0.1 eV. The transitions between bands are smeared by 0.1 eV, and their lifetimes, which would smooth peaks and dips, are left out.", "A reflectance is a flat surface's at normal incidence, and the colour is that of its mirror reflection in daylight. They and ε are means over polarisations. The film is free-standing and has that mean ε, and the sunlight is AM1.5G. The sphere is far smaller than the wavelength, and a value for a range is a mean over photon energy.", "These are the figures of the magnetic order that is given, and can change much with that order. The plasma energy and colour can be far off if the moments are false. Its magnetic order, with its orbitals, has less symmetry than the structure, and so adds to any difference between polarisations. Domains, or warmth, would average that part out. The 4f electrons of Pr are held in the core, so every transition from or to them is missing.", "The lowest plasmon is taken as the first energy at which ε₁ rises through zero with an ε₂ under 2, or under 5 if that zero is sharp. The strongest peak of energy loss can lie far higher. Over 8 eV ε₁ often grazes zero, so the plasmon can be many eV wide, and another zero could have counted. Its energy hasn't been tested against measurement.", "The remaining notes are on the crystal's structure and ground state.", "Pr is calculated as trivalent, with its 4f electrons held in the core, so their moment and levels are left out. Its PAW file is pslibrary's, regenerated with an added f projector that was set by agreement with VASP.", "r²SCAN puts the magnetic metals Cr, Fe and Co too low in energy beside many of their compounds, so one that has been made can seem unstable, most of all where that element is among its competing phases.", "r²SCAN can give a metal moments that are too large, or that the real one lacks, and can choose the wrong order."], "caution": "The crystal's structure or ground state is in some doubt; see the notes after the results.", "values": {"unscreened_plasma_energy_of_free_electrons_eV": 2.09, "polarisation_of_plasmon_and_onset": "along c", "lowest_plasmon_eV": 15.04, "interband_onset_eV": null, "reflectance_percent": {"450 nm": 42, "550 nm": 43, "633 nm": 46, "650 nm": 47}, "permittivity_at_633_nm": {"ε1": 0.72, "ε2": 14}, "interband_ε2": {"0.5 eV": 72, "0.75 eV": 37, "1 eV": 26, "1.25 eV": 22, "1.5 eV": 19, "2 eV": 14, "3 eV": 10, "5 eV": 9.6}, "colour_CIELAB": {"L*": 72, "a*": 1, "b*": 2, "C*": 2}, "sunlight_absorbed_by_an_opaque_piece_percent": 49, "daylight_through_a_10_nm_film_percent": 34, "width_of_hyperbolic_range_eV": null, "absorption_of_a_small_sphere_in_water_um2_per_um3": {"400 to 700 nm": 18, "700 to 1350 nm": 7.0}, "mean_interband_ε2_from_800_to_2500_nm": 32}, "structure": {"origin_choice": 2, "cell": {"a": 4.17, "c": 6.925}, "sites": [["Pr", "2c", 0.25, 0.25, 0.3226], ["Fe", "2a", 0.75, 0.25, 0], ["Si", "2c", 0.25, 0.25, 0.8214]], "relaxed_in": "r²SCAN", "starting_structure": "a calculated one from the Materials Project"}, "ground_state": {"method": "r²SCAN", "program": "our DFT code", "energy_above_hull_meV_per_atom": 70, "magnetic_order_without_4f_moments": "antiferromagnetic"}, "notes_on_the_results": {"notes": ["The free electrons' plasma energy is 2.09 eV (2.0 across c and 2.3 along c). The plasmon is given for light polarised along c, where the crystal conducts best. That polarisation's ε₁ first rises through zero at 0.22 eV, but with an ε₂ of 156 that is too damped to count as a plasmon. The lowest zero that is sharp, or has little loss, is the plasmon at 15.04 eV.", "For light polarised along c, the ε₂ of the transitions between bands is already over 1 at 0.3 eV, the lowest energy that is looked at, so no onset is given. A clear window, in which it stays under 1 just above the plasmon, is looked for only where the plasmon lies under 5 eV.", "At 633 nm, by axis, ε is 0.32 + 15i across c and 1.5 + 11i along c. Depending on the polarisation, the reflectance runs from 41 to 52%, a contrast of 11 points.", "The absorption of a small sphere of it in water has no strong, clear peak between 0.5 and 5 eV, but rises to 49 μm² per μm³ by 5 eV. The sphere's plasmon needs ε₁ near −3.5 and a small ε₂.", "From 0.70 eV to 2.72 eV, ε₁ is negative for one polarisation and positive for another, and that is the widest of several such stretches. But to count as hyperbolic it has to be larger in size than ε₂ in both, and no such range is 0.05 eV wide. Within that stretch it comes nearest at 0.92 eV, where ε is 0.93 + 29i across c and −14 + 26i along c.", "The order of its spins splits polarisations that the structure makes alike, so its contrast between polarisations and any hyperbolic range may owe something to that order, and aren't given as values.", "The remaining notes are on the crystal's structure and ground state.", "In its magnetic order, a distortion strains the crystal by up to 0.7%, which is averaged out in the structure that is given."]}, "run_times": {"this_property": ["Our DFT code, r²SCAN single point with independent-particle optics (12 atoms, 360 k-points, 110 empty bands, spin-polarised): 27 min on 16 vCPUs (AMD EPYC)."]}}